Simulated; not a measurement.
{"formula": "LaScRh2Ga2", "space_group": "P-3m1", "property": "surface energy and work function", "of": {"face": "(1 0 -1 0)", "terminations": ["half a plane of LaSc, with RhGa at 1.26 Å beneath it as cut", "half a plane of LaSc, with RhGa at 1.26 Å beneath it as cut"]}, "method": {"name": "r²SCAN on a slab", "program": "dft", "known_error": "In our r²SCAN tests, work functions were 0.2 eV too low on average and up to 0.7 (37 faces of 16 crystals), and five elements' mean surface energies within 21% of measurement; compounds' are untested."}, "notes": ["The surface stress is rough: in our test on one face of a metal, it went from 0.8 to 1.9 N/m with the mesh and the thickness.", "The cut leaves half of one plane on each side, and a face that ends in a whole plane can have very different values.", "The cut breaks 9.6 La–Ga (3.23 Å), 9.6 La–Rh (3.60 Å), 9.6 Sc–Ga (2.96 Å), 9.6 Sc–Rh (2.71 Å), 6.4 Rh–Ga (2.58 Å) and 3.2 La–Sc (3.59 Å) bonds per nm², for the two new faces together.", "The slab's two sides end in the same planes, but their atoms may lie differently, so its energy and stress are their means, and any pair of numbers has one for each.", "The slab is bare and stoichiometric. A learned potential (PET-OMat) chose its cut and starting positions, from which r²SCAN relaxed it, with its middle held. A reconstruction may have been missed, and no other thickness was tried."], "structure": {"cell": {"a": 4.358, "c": 7.19}, "sites": [["La", "1a", 0, 0, 0], ["Sc", "1b", 0, 0, 0.5], ["Rh", "2d", "1/3", "2/3", 0.3588], ["Ga", "2d", "1/3", "2/3", 0.718]], "relaxed_in": "r²SCAN", "starting_structure": "a calculated one from the Alexandria database", "slab": {"atoms": 48, "thickness_A": 15.1, "surface_cell": {"a": 4.36, "b": 14.38, "gamma": 90.0}}}, "values": {"mean_surface_energy_J_per_m2": 1.6, "work_function_eV": [2.91, 2.72], "mean_tensile_surface_stress_averaged_over_directions_N_per_m": 0.9, "outer_atoms_move_out_from_slab_middle_A": [{"La": -0.41, "Sc": -0.12}, {"La": -0.27, "Sc": -0.15}]}, "ground_state": {"method": "r²SCAN", "program": "dft", "energy_above_hull_meV_per_atom": 33, "magnetic_order": "none"}, "notes_on_the_results": {"notes": ["Another cut of this face gives 1.6 J/m², as the mean of its two sides.", "Another cut of this face gives 1.65 J/m²."]}, "run_times": {"this_property": ["The learned potential PET-OMat, first guess at the structure, which DFT may not use (6 atoms): 7 s on 4 vCPUs (AMD EPYC).", "The learned potential PET-OMat, screening and relaxations of candidate slabs, 3 runs (at most 112 atoms): from 31 s (1 face) to 3.2 min (13 faces) on 16 vCPUs (AMD EPYC), summing to 4.2 min.", "r²SCAN relaxation in a fixed cell, 6 runs (cell with vacuum): from 11 s (12 atoms, 81 k-points, 5 steps) to 1.8 min (24 atoms, 54 k-points, 5 steps) on 16 vCPUs, summing to 5.8 min.", "r²SCAN single point, 8 runs: from 20 s (12 atoms, 1,040 k-points) to 1.9 min (48 atoms, 56 k-points, cell with vacuum) on 16 vCPUs, summing to 8.1 min.", "r²SCAN single point, 4 runs: from 17 s (6 atoms, 1,690 k-points) to 72 s (6 atoms, 1,950 k-points) on 4 vCPUs (AMD EPYC), summing to 2.7 min.", "Together these used 5.0 vCPU-hours.", "These runs were for 6 cuts of its faces together."]}}